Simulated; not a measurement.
{"formula": "CoCO3", "space_group": "R-3c", "property": "the elastic constants, and the bulk, shear and Young's moduli", "method": {"name": "small strains, starting from the crystal as relaxed in AM05", "program": "VASP 6.6.1", "run_in": "AM05", "as_run": ["VASP strained the relaxed crystal, in AM05."], "by_quantity": ["bulk modulus: AM05, Hill's mean"], "in_general": "The cell is strained slightly along each independent direction, its atoms are relaxed, and the elastic constants are read from the stresses, in the ground state's own method and magnetic order. The moduli are Hill's means for a dense polycrystal at 0 K. They say how a perfect crystal gives at first, and nothing of when it yields or breaks. Our DFT code, VASP or ABINIT gives the forces and stresses, and our own scripts fit the constants to them. Outside our DFT code they also relax the atoms, and they correct VASP's stress for its cutoff.", "caveats": ["The ground state's runs didn't search the filling of the open d or f shell, so a state of lower energy, perhaps with a gap, may have been missed."]}, "notes": ["VASP strained the relaxed crystal, in AM05."], "values": {"bulk_modulus_in_GPa": 131, "shear_modulus_in_GPa": 61, "Young's_modulus_in_GPa": 158}, "structure": {"cell": {"a": 4.61, "c": 14.708}, "sites": [["Co", "6b", 0, 0, 0], ["C", "6a", 0, 0, 0.25], ["O", "18e", 0.2802, 0, 0.25]], "relaxed_in": "AM05", "starting_structure": "a measured one from the Crystallography Open Database"}, "notes_on_the_results": {"notes": ["Elastic constants in GPa (atoms relaxed under strains of about 2%, x along a and y in the plane of a and b, averaged over magnetic domains): C₁₁ = 263, C₁₂ = 112, C₁₃ = 84.0, C₃₃ = 152, C₄₄ = 54.3, C₁₄ = 14.5.", "A polycrystal, by Hill's mean: bulk modulus 131 GPa, shear modulus 60.8 GPa, Young's modulus 158 GPa, Poisson's ratio 0.30."]}, "run_times": {"this_calculation": ["The learned potential PET-OMat, finite-difference Hessian to precondition DFT's relaxation, 9 runs (10 atoms): 9 to 11 s each on 4 vCPUs (Intel Xeon), summing to 86 s.", "VASP, AM05 relaxation in a fixed cell for the elastic constants, 9 runs (10 atoms, 1,859 k-points, spin-polarised): from 29 min (3 steps) to 2.9 h (4 steps) on 16 vCPUs, summing to 15 h.", "Together these used 239 vCPU-hours."]}}